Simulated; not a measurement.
{"material": "MoSiGeN₄ (N–Ge–N–Mo–N–Si–N from the bottom) on WSi₂N₄, parallel", "series": ["One layer on WSi₂N₄, parallel, on a common lattice: the upper layer changes", "MoSiGeN₄ (N–Ge–N–Mo–N–Si–N from the bottom) on one layer, parallel, on a common lattice: the lower layer changes"], "method": "Plane-wave PAW DFT in VASP, with static nuclei and a dipole correction, for a free-standing stack. It's relaxed in r²SCAN+rVV10 at 550 eV and 15×15 k-points, and again in each of rev-vdW-DF2, optB86b-vdW and LDA, on that method's own lattice. The layers are strained to one lattice, at which their tensions cancel, so there is no moiré. HSE06-D3(BJ) gives single points on the r²SCAN+rVV10 structures, at 450 eV and 6×6 k-points. Levels are generalised Kohn–Sham ones, on the mesh and the lines of symmetry, or for HSE06 on its mesh and at the main method's edges and valleys. Spin–orbit coupling is left out unless it's named, and starts with spin were tried in r²SCAN+rVV10. Each layer's type of structure is assumed, and it may never have been made in that form. The whole upper layer is shifted along the cell's long diagonal, and at each shift only its mean place in the plane is held. Each stacking keeps its symmetry, which in the hollows is threefold. Barriers and stresses are read from a Fourier series through those energies and slopes. Real bilayers switch by moving their walls, so the barrier gives no coercive field. The FFT grids are set by hand, so that compared runs share them, and VASP warns wherever one is under its accurate size.", "definitions": "In the eclipsed stacking the facing anions lie over each other, and the hollow ones are a third and two thirds of the cell's long diagonal from it. A stacking's letters are its planes' sites from the bottom, with capitals for the anions and a space between layers. Two layers are parallel if the sites run the same way from the first plane of each to its second. The binding energy is against the layers alone on the same lattice, per area of one interface, and a spacing is between the facing planes of atoms. The potential's step is the electrostatic potential in the vacuum above less that below, and so is positive where the dipole points up. An electron's vacuum level is that much higher below than above. The polarisation is the dipole per area, which is ε₀ times the step. The moved electrons are those that cross the middle of a gap as the layers are put together.", "known_errors": ["Against measurements, r²SCAN+rVV10's mean absolute error, as a share of their mean, is 16% for the steps of BN's and four dichalcogenides' parallel stacks of 2 to 6 layers (chiefly Wang et al., arXiv:2108.07659, and Cao et al., arXiv:2407.20303; 14 values, mostly too low; 18% in changes between like cases, with 13 of 16 the right way; mark met); 2.8% for a BN bilayer's steps up to 1.7 GPa (arXiv:2609.30491; 5 values, mostly too high; 13% in changes between like cases, with 10 of 10 the right way; mark met); 6% for the splittings at K between the layers of WSe₂ (2 values; 36% in changes between like cases, with 1 of 1 the right way; mark met); 7% for bilayers' shear modes (10 values, mostly too low; 29% in changes between like cases, with 4 of 4 the right way; mark met); 6% for their breathing modes (7 values, mostly too low; 48% in changes between like cases, with 5 of 5 the right way; mark met); 51% for a shear wall's width in WS₂ (Weston et al., arXiv:1911.12664, who don't define it; 1 value, too high; mark missed); 0.3% for hexagonal layers' lattice constants, against their bulk crystals' (11 values, mostly too high; 2.2% in changes between like cases, with 53 of 53 the right way; mark met); 1.6% for the distances between layers' middles, against their bulk crystals' (13 values, mostly too high; 3.4% in changes between like cases, with 67 of 67 the right way; mark met). The marks are our own, and were set beforehand.", "Barriers and binding energies weren't checked against measurements. In an early sample of these bilayers, the bridge's energy differs from the RPA's by 6% (40 cases, and 30% at worst) in r²SCAN+rVV10, and by 77% (40 cases, mostly above, and 124% at worst) in HSE06-D3(BJ). Neither the RPA nor HSE06-D3(BJ) has its own spacings, on which that energy depends steeply.", "The LDA has no long-range dispersion. Its binding energies in an early sample of bilayers differ from r²SCAN+rVV10's by 34% (144 cases, mostly below, and 50% at worst).", "In an early sample, Quantum ESPRESSO differs from VASP by 7% (47 cases, mostly below, and at worst −9.9 against +1.9 mV) in the step, and 11% (56 cases, mostly below, and 18% at worst) in the bridge's energy. Each such percentage is the sum of the differences' sizes over the sum of the values'. A later case can differ by more than the sample's worst.", "A Janus layer's own step differs between the codes through Quantum ESPRESSO's potentials, which were made for PBE. In one MoSSe layer its step is 11% under VASP's with PseudoDojo's and 5% over with SG15's, while harder potentials move VASP's by under 2%.", "Band edges and gaps weren't checked against measurements. These methods' gaps, HSE06's included, are usually under a free layer's quasiparticle gap."], "layers_from_the_bottom": [{"layer": "WSi₂N₄", "structure": "of MoSi₂N₄'s type", "r²SCAN+rVV10": {"own_lattice_constant_A": 2.895, "strain_percent": 0.76, "size_of_its_own_step_V": 0.0}}, {"layer": "MoSiGeN₄ (N–Ge–N–Mo–N–Si–N from the bottom)", "structure": "of MoSi₂N₄'s type", "r²SCAN+rVV10": {"own_lattice_constant_A": 2.942, "strain_percent": -0.85, "size_of_its_own_step_V": 0.576}}], "symmetry": "The two hollow stackings aren't related by symmetry, so they can differ in energy, and their dipoles needn't be opposite.", "lattice_constant_A": {"r²SCAN+rVV10": 2.917, "rev-vdW-DF2": 2.931, "optB86b-vdW": 2.93, "LDA": 2.905}, "binding_energy_in_the_lower_hollow_meV_per_A2": {"r²SCAN+rVV10": 27.4, "LDA": 9.99}, "stackings": {"first hollow": {"sites": "AbBcBbA BcCaCcB", "spacing_A": {"r²SCAN+rVV10": 2.908, "rev-vdW-DF2": 2.927, "optB86b-vdW": 2.915, "LDA": 2.903}, "potential's_step_mV": {"r²SCAN+rVV10": 704.3, "rev-vdW-DF2": 695.5, "optB86b-vdW": 692.6, "LDA": 698.0, "HSE06-D3(BJ)": 719.7}, "upward_force_left_on_the_upper_layer_eV_per_A_per_cell": {"HSE06-D3(BJ)": -0.066}, "electrons_moved_up_1e12_per_cm2": {"r²SCAN+rVV10": [-2.45]}, "shear_mode_of_rigid_layers_per_cm": {"r²SCAN+rVV10": 17.6, "rev-vdW-DF2": 16.3, "optB86b-vdW": 16.6, "LDA": 16.4}, "breathing_mode_of_rigid_layers_per_cm": {"r²SCAN+rVV10": 30.1, "rev-vdW-DF2": 28.0, "optB86b-vdW": 28.5, "LDA": 25.1}, "gap_eV": {"r²SCAN+rVV10": 0.74, "rev-vdW-DF2": 0.626, "rev-vdW-DF2 with spin–orbit coupling": 0.638, "optB86b-vdW": 0.633, "LDA": 0.625, "HSE06": 1.11}, "valence_and_conduction_edges_against_the_vacuum_above_eV": {"r²SCAN+rVV10": [-4.428, -3.688], "rev-vdW-DF2": [-4.579, -3.953], "rev-vdW-DF2 with spin–orbit coupling": [-4.595, -3.957], "optB86b-vdW": [-4.543, -3.91], "LDA": [-4.561, -3.935], "HSE06": [-4.745, -3.635]}, "their_places": {"r²SCAN+rVV10": ["Γ, with 99% and 1% on the layers from the bottom", "K, with 0% and 100% on the layers from the bottom"], "rev-vdW-DF2 with spin–orbit coupling": ["Γ, with 99% and 1% on the layers from the bottom", "K, with 0% and 100% on the layers from the bottom"], "HSE06": ["Γ, with 99% and 1% on the layers from the bottom", "K, with 0% and 100% on the layers from the bottom"]}}, "second hollow": {"sites": "AbBcBbA CaAbAaC", "energy_over_the_first_hollow_meV_per_cell": {"r²SCAN+rVV10": 4.19, "rev-vdW-DF2": 4.81, "optB86b-vdW": 4.88, "LDA": 5.58, "HSE06-D3(BJ)": 7.86}, "spacing_A": {"r²SCAN+rVV10": 2.939, "rev-vdW-DF2": 2.96, "optB86b-vdW": 2.948, "LDA": 2.954}, "potential's_step_mV": {"r²SCAN+rVV10": 480.5, "rev-vdW-DF2": 477.2, "optB86b-vdW": 470.0, "LDA": 465.5, "HSE06-D3(BJ)": 498.6}, "upward_force_left_on_the_upper_layer_eV_per_A_per_cell": {"HSE06-D3(BJ)": -0.058}, "electrons_moved_up_1e12_per_cm2": {"r²SCAN+rVV10": [1.87]}, "shear_mode_of_rigid_layers_per_cm": {"r²SCAN+rVV10": 16.0, "rev-vdW-DF2": 14.7, "optB86b-vdW": 14.9, "LDA": 14.1}, "breathing_mode_of_rigid_layers_per_cm": {"r²SCAN+rVV10": 30.1, "rev-vdW-DF2": 28.1, "optB86b-vdW": 28.6, "LDA": 24.6}, "gap_eV": {"r²SCAN+rVV10": 0.962, "rev-vdW-DF2": 0.843, "rev-vdW-DF2 with spin–orbit coupling": 0.855, "optB86b-vdW": 0.855, "LDA": 0.856, "HSE06": 1.33}, "valence_and_conduction_edges_against_the_vacuum_above_eV": {"r²SCAN+rVV10": [-4.65, -3.688], "rev-vdW-DF2": [-4.795, -3.952], "rev-vdW-DF2 with spin–orbit coupling": [-4.811, -3.957], "optB86b-vdW": [-4.764, -3.91], "LDA": [-4.791, -3.935], "HSE06": [-4.965, -3.635]}, "their_places": {"r²SCAN+rVV10": ["Γ, with 99% and 1% on the layers from the bottom", "K, with 0% and 100% on the layers from the bottom"], "rev-vdW-DF2 with spin–orbit coupling": ["Γ, with 98% and 2% on the layers from the bottom", "K, with 0% and 100% on the layers from the bottom"], "HSE06": ["Γ, with 99% and 1% on the layers from the bottom", "K, with 0% and 100% on the layers from the bottom"]}}, "bridge": {"sites": "midway between the hollows", "energy_over_the_first_hollow_meV_per_cell": {"r²SCAN+rVV10": 15.92, "LDA": 13.61, "HSE06-D3(BJ)": 22.67}, "spacing_A": {"r²SCAN+rVV10": 3.013, "LDA": 3.037}, "potential's_step_mV": {"r²SCAN+rVV10": 580.2, "LDA": 564.7, "HSE06-D3(BJ)": 596.4}, "upward_force_left_on_the_upper_layer_eV_per_A_per_cell": {"HSE06-D3(BJ)": -0.065}}, "eclipsed": {"sites": "AbBcBbA AbBcBbA", "energy_over_the_first_hollow_meV_per_cell": {"r²SCAN+rVV10": 70.53, "rev-vdW-DF2": 59.44, "optB86b-vdW": 62.2, "LDA": 46.84, "HSE06-D3(BJ)": 95.89}, "spacing_A": {"r²SCAN+rVV10": 3.429, "rev-vdW-DF2": 3.442, "optB86b-vdW": 3.417, "LDA": 3.571}, "potential's_step_mV": {"r²SCAN+rVV10": 564.0, "rev-vdW-DF2": 554.8, "optB86b-vdW": 548.6, "LDA": 549.0, "HSE06-D3(BJ)": 579.9}, "upward_force_left_on_the_upper_layer_eV_per_A_per_cell": {"HSE06-D3(BJ)": -0.06}}}, "sliding_between_the_hollows": {"change_in_the_step_from_the_first_to_the_second_mV": {"r²SCAN+rVV10": -223.8, "rev-vdW-DF2": -218.3, "optB86b-vdW": -222.6, "LDA": -232.5, "HSE06-D3(BJ)": -221.1}, "half_the_change_in_polarisation_pC_per_m": {"r²SCAN+rVV10": 0.991, "rev-vdW-DF2": 0.966, "optB86b-vdW": 0.986, "LDA": 1.029, "HSE06-D3(BJ)": 0.979}, "methods_agree_on_that_change's_sign": "yes", "methods_agree_on_the_lower_hollow": "yes", "barrier_from_the_lower_hollow_meV_per_cell": {"r²SCAN+rVV10": 15.95, "LDA": 13.75}, "barrier_from_the_lower_hollow_meV_per_A2": {"r²SCAN+rVV10": 2.165, "LDA": 1.881}, "barrier_from_the_higher_hollow_meV_per_cell": {"r²SCAN+rVV10": 11.76, "LDA": 8.17}, "largest_shear_stress_out_of_the_lower_hollow_MPa": {"r²SCAN+rVV10": 617.0, "rev-vdW-DF2": 546.0, "optB86b-vdW": 565.0, "LDA": 537.0}}, "r²SCAN+rVV10_along_the_long_diagonal": {"shift_from_the_eclipsed_stacking_A": [0.0, 0.842, 1.684, 2.105, 2.526, 2.948, 3.369, 4.211], "energy_meV_per_cell": [70.53, 42.74, 0.0, 8.38, 15.92, 11.06, 4.19, 43.35], "spacing_A": [3.429, 3.195, 2.908, 2.959, 3.013, 2.974, 2.939, 3.199], "potential's_step_mV": [564.0, 591.2, 704.3, 660.5, 580.2, 512.7, 480.5, 547.8]}, "r²SCAN+rVV10_structure_in_the_first_hollow": {"cell_A": [[2.5264, -1.4586, 0.0], [2.5264, 1.4586, 0.0], [0.0, 0.0, 32.0]], "fractional_positions": {"N": "0.0000 0.0000 0.2340; 0.3333 0.3333 0.3034; 0.3333 0.3333 0.3814; 0.0000 0.0000 0.4506; 0.3333 0.3333 0.5415; 0.6667 0.6667 0.6193; 0.6667 0.6667 0.6966; 0.3333 0.3333 0.7660", "Si": "0.3333 0.3333 0.2491; 0.3333 0.3333 0.4356; 0.6667 0.6667 0.7508", "W": "0.6667 0.6667 0.3424", "Ge": "0.6667 0.6667 0.5615", "Mo": "0.0000 0.0000 0.6579"}}, "run_times": ["r²SCAN+rVV10 relaxation in VASP, 15 runs (7 to 14 atoms): 96 to 1,098 s each on 16 vCPUs (AMD EPYC, Intel Xeon).", "r²SCAN+rVV10 relaxation in VASP, 6 runs (14 atoms): 745 to 1,058 s each on 32 vCPUs (AMD EPYC, Intel Xeon).", "r²SCAN+rVV10 single point and bands in VASP, 2 runs (14 atoms): 311 to 482 s each on 32 vCPUs (AMD EPYC, Intel Xeon).", "r²SCAN+rVV10 single points in VASP, 2 runs (14 atoms): 1,410 to 1,507 s each on 16 vCPUs (AMD EPYC, Intel Xeon).", "rev-vdW-DF2 relaxation in VASP, 6 runs (7 atoms): 98 to 372 s each on 8 vCPUs (AMD EPYC, Intel Xeon).", "rev-vdW-DF2 relaxation in VASP, 12 runs (7 to 14 atoms): 170 to 1,182 s each on 16 vCPUs (AMD EPYC, Intel Xeon).", "rev-vdW-DF2 single point and bands in VASP, 2 runs (14 atoms): 209 to 234 s each on 32 vCPUs (AMD EPYC).", "rev-vdW-DF2 single point and bands with spin–orbit coupling in VASP, 2 runs (14 atoms): 838 to 886 s each on 32 vCPUs (AMD EPYC).", "rev-vdW-DF2 single points in VASP, 2 runs (14 atoms): 758 to 935 s each on 16 vCPUs (AMD EPYC).", "optB86b-vdW relaxation in VASP, 6 runs (7 atoms): 101 to 383 s each on 8 vCPUs (AMD EPYC, Intel Xeon).", "optB86b-vdW relaxation in VASP, 12 runs (7 to 14 atoms): 262 to 1,158 s each on 16 vCPUs (AMD EPYC, Intel Xeon).", "optB86b-vdW single point and bands in VASP, 2 runs (14 atoms): 144 to 207 s each on 32 vCPUs (AMD EPYC, Intel Xeon).", "optB86b-vdW single points in VASP, 2 runs (14 atoms): 694 to 758 s each on 16 vCPUs (AMD EPYC).", "LDA relaxation in VASP, 6 runs (7 atoms): 56 to 186 s each on 8 vCPUs (AMD EPYC, Intel Xeon).", "LDA relaxation in VASP, 12 runs (7 to 14 atoms): 121 to 1,031 s each on 16 vCPUs (AMD EPYC, Intel Xeon).", "LDA single point and bands in VASP, 2 runs (14 atoms): 103 to 184 s each on 32 vCPUs (AMD EPYC, Intel Xeon).", "LDA single points in VASP, 2 runs (14 atoms): 523 to 938 s each on 16 vCPUs (AMD EPYC, Intel Xeon).", "HSE06-D3(BJ) single point in VASP, 4 runs (14 atoms): 856 to 1,973 s each on 32 vCPUs (AMD EPYC, Intel Xeon).", "r²SCAN+rVV10 single points with spin in VASP, 2 runs (14 atoms): 1,185 to 1,282 s each on 16 vCPUs (AMD EPYC).", "r²SCAN+rVV10 single points of the layers, together and alone, in VASP, 2 runs (14 atoms): 530 to 555 s each on 16 vCPUs (AMD EPYC)."]}